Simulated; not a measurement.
{"formula": "GaI3", "space_group": "P2_1/c", "property": "electric field gradients and quadrupole couplings", "method": {"name": "r²SCAN+rVV10", "program": "dft", "known_error": "In our tests on 74 crystals, 83 quadrupole couplings of various elements lay typically 10% from the measured ones, and within 25% four times in five, though small ones can be far off."}, "notes": ["The gradients are for atoms at rest. Vzz is the tensor's principal value of largest size. A coupling is the size of eQVzz/h, for the isotope's tabulated quadrupole moment Q (Stone, IAEA, INDC(NDS)-0833, 2021). A site's number counts its element's sites in the structure's order.", "Spin–orbit coupling is left out, which can move the gradients at and beside I. In our tests it moved some heavy elements' by next to nothing, and Bi's in Bi₂Se₃ by over half.", "The remaining notes are on the crystal's structure and ground state.", "Only estimates put some other structures of this formula higher, so one may still be lower. They rest on stored DFT results in the DFT code's r²SCAN+D4, shifted by a fit to the scale of the DFT code's r²SCAN+rVV10. Only the shift depends on structures that a learned potential relaxed.", "In a crystal of molecules, the gap in r²SCAN+rVV10 was typically 35 to 45% narrower than by G₀W₀ in our tests.", "With spin–orbit coupling a gap in r²SCAN+rVV10 is usually too narrow, so it needn't be nearer the real one than the gap without."], "structure": {"cell": {"a": 9.546, "b": 6.008, "c": 11.78, "beta": 107.75}, "sites": [["Ga", "4e", 0.1979, 0.0016, 0.0489], ["I", "4e", 0.0007, 0.7316, 0.3801], ["I", "4e", 0.3316, 0.2438, 0.4502], ["I", "4e", 0.3334, 0.7522, 0.7135]], "relaxed_in": "r²SCAN+rVV10", "starting_structure": "a measured one from the Crystallography Open Database"}, "values": {"sites": {"Ga": {"Vzz_1e21_V_per_m2": -7.97, "asymmetry": 0.65, "isotope": "69Ga", "quadrupole_coupling_size_MHz": 33.0, "highest_NQR_line_MHz": 17.6}, "I1": {"Vzz_1e21_V_per_m2": -52.5, "asymmetry": 0.2, "Vzz_axis": "at 90° to its shortest bond (to Ga)", "isotope": "127I", "quadrupole_coupling_size_MHz": 873, "highest_NQR_line_MHz": 260}, "I2": {"Vzz_1e21_V_per_m2": 70.9, "asymmetry": 0.02, "Vzz_axis": "towards a neighbouring Ga", "isotope": "127I", "quadrupole_coupling_size_MHz": 1179, "highest_NQR_line_MHz": 354}, "I3": {"Vzz_1e21_V_per_m2": 70.5, "asymmetry": 0.01, "Vzz_axis": "towards a neighbouring Ga", "isotope": "127I", "quadrupole_coupling_size_MHz": 1173, "highest_NQR_line_MHz": 352}}}, "ground_state": {"method": "r²SCAN+rVV10", "program": "dft", "energy_above_hull_meV_per_atom": 0, "magnetic_order": "none"}, "notes_on_the_results": {"notes": ["By Löwdin's projections, I1's p orbital along the axis of Vzz holds 1.92 electrons, and the two across it 1.56 each on average; I2's p orbital along the axis of Vzz holds 1.40 electrons, and the two across it 1.90 each on average; I3's p orbital along the axis of Vzz holds 1.40 electrons, and the two across it 1.89 each on average. These counts move charge from anions to cations, so they compare only between sites with like neighbours, and to about 0.03 electron. In our tests such counts followed large changes of a gradient, but not always those of about 10%."]}, "run_times": {"this_property": ["r²SCAN+rVV10 single point with electric field gradients (16 atoms, 60 k-points): 11 s on 16 vCPUs (AMD EPYC).", "r²SCAN+rVV10 single point (16 atoms, 60 k-points): 34 s on 16 vCPUs (Intel Xeon).", "Together these used 12 vCPU-minutes."]}}